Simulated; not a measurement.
{"formula": "Tc3Ir", "space_group": "P6_3/mmc", "property": "Bader charges", "method": {"name": "r²SCAN, with Bader's analysis of the density", "program": "our DFT code", "known_error": "In our tests on over 100 crystals, our DFT code's and VASP's mean charges of an element differed by 0.01 e in the median, and by about 0.3 e at most, in perchlorates, where our DFT code's match a calculation with all the electrons."}, "notes": ["A Bader charge is not an oxidation state: in a salt it's usually smaller, and in an alloy it also counts how the atoms share the space.", "Our own script averages the atoms' charges, and gives any maximum of the density on a bond between two like atoms of a non-metal or metalloid to those atoms.", "Electrons between the atoms, as in an electride, count as an atom's unless the density has a maximum there.", "The values leave out spin–orbit coupling."], "values": {"mean_charges_e": {"Tc": 0.28, "Ir": -0.85}, "mean_basin_volumes_Å3": {"Tc": 13.2, "Ir": 16.8}}, "structure": {"cell": {"a": 5.492, "c": 4.332}, "sites": [["Tc", "6h", 0.8387, 0.6774, 0.25], ["Ir", "2c", "1/3", "2/3", 0.25]], "relaxed_in": "r²SCAN", "starting_structure": "a calculated one from the Materials Project"}, "ground_state": {"method": "r²SCAN", "program": "our DFT code", "energy_above_hull_meV_per_atom": 0, "magnetic_order": "none"}, "run_times": {"this_property": ["Our DFT code, r²SCAN single point with Bader charges (8 atoms, 972 k-points): 30 s on 4 vCPUs (Intel Xeon)."]}}